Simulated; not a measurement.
{"formula": "NbH2", "space_group": "Fm-3m", "property": "optical response and colour of a metal", "method": {"name": "r²SCAN", "program": "dft", "known_error": "In our tests on 21 metals, its reflectance near 633 nm missed the measured one by 4 percentage points in the median, but by 19 to 28 in copper, TiN and AuAl₂, and in an earlier test by 38 in VN."}, "notes": ["The spectrum is that of independent particles, without local fields or spin–orbit coupling. The free electrons' damping isn't calculated, but taken as 0.1 eV. The transitions between bands are smeared by 0.1 eV, and their lifetimes, which would smooth peaks and dips, are left out.", "A reflectance is a flat surface's at normal incidence, and the colour is that of its mirror reflection in daylight. They and ε are means over polarisations. The film is free-standing and has that mean ε, and the sunlight is AM1.5G. The sphere is far smaller than the wavelength, and a value for a range is a mean over photon energy. The dip is the lowest clear local minimum from 390 to 750 nm, and its place is only rough.", "The lowest plasmon is taken as the first energy at which ε₁ rises through zero with an ε₂ under 2, or under 5 if that zero is sharp. The strongest peak of energy loss can lie far higher. Over 8 eV ε₁ often grazes zero, so the plasmon can be many eV wide, and another zero could have counted. Its energy hasn't been tested against measurement."], "values": {"unscreened_plasma_energy_of_free_electrons_eV": 6.06, "lowest_plasmon_eV": 11.32, "interband_onset_eV": null, "reflectance_percent": {"450 nm": 51, "550 nm": 44, "633 nm": 49, "650 nm": 50}, "permittivity_at_633_nm": {"ε1": -0.46, "ε2": 14}, "dip_in_reflectance": {"wavelength_nm": 560, "reflectance_percent": 44}, "interband_ε2": {"0.5 eV": 28, "0.75 eV": 18, "1 eV": 17, "1.25 eV": 17, "1.5 eV": 19, "2 eV": 14, "3 eV": 14, "5 eV": 4.8}, "plasmonic_quality_−ε1/ε2_at_633_nm": 0.03, "colour_CIELAB": {"L*": 74, "a*": 2, "b*": -6, "C*": 6}, "sunlight_absorbed_by_an_opaque_piece_percent": 41, "daylight_through_a_10_nm_film_percent": 29, "absorption_of_a_small_sphere_in_water_um2_per_um3": {"400 to 700 nm": 16, "700 to 1350 nm": 7.0}, "mean_interband_ε2_from_800_to_2500_nm": 19}, "structure": {"cell": {"a": 4.547}, "sites": [["Nb", "4a", 0, 0, 0], ["H", "8c", 0.25, 0.25, 0.25]], "relaxed_in": "r²SCAN", "starting_structure": "a measured one from the Crystallography Open Database"}, "ground_state": {"method": "r²SCAN", "program": "dft", "energy_above_hull_meV_per_atom": 0, "magnetic_order": "none"}, "notes_on_the_results": {"notes": ["The mean ε₁ first rises through zero at 1.99 eV, but with an ε₂ of 14 that is too damped to count as a plasmon. The lowest zero that is sharp, or has little loss, is the plasmon at 11.32 eV.", "Up to 8 eV, the mean ε₂ of the transitions between bands has local peaks of 20 at 2.5 eV and 11 at 6.9 eV. It is already over 1 at 0.3 eV, the lowest energy that is looked at, so no onset is given. A clear window, in which it stays under 1 just above the plasmon, is looked for only where the plasmon lies under 5 eV.", "Between 0.5 and 5 eV, a small sphere of it in water absorbs with its most prominent peak at 4.56 eV, where its cross-section for each volume is 72 μm² per μm³ and ε is −0.93 + 5.6i. The sphere's plasmon needs ε₁ near −3.5 and a small ε₂."]}, "run_times": {"this_property": ["r²SCAN single point with independent-particle optics (3 atoms, 14×14×14 k-mesh, 15 empty bands): 7 s on 4 vCPUs (AMD EPYC)."]}}